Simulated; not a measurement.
{"formula": "WFePt6", "space_group": "C2/m", "property": "electric field gradients and quadrupole couplings", "method": {"name": "r²SCAN", "program": "dft", "known_error": "These runs use the DFT code's usual PAW data, as the ground state did."}, "notes": ["The gradients are for atoms at rest. Vzz is the tensor's principal value of largest size. A site's number counts its element's sites in the structure's order.", "Spin–orbit coupling is left out, which can move the gradients at and beside W and Pt. In our tests it moved some heavy elements' by next to nothing, and Bi's in Bi₂Se₃ by over half.", "The gradients are those of the magnetic state, whose order, uneven filling of the orbitals or slight distortion can give a site a gradient or an asymmetry that the structure's symmetry forbids. Where it makes a site's atoms differ, the largest is given.", "The remaining notes are on the crystal's structure and ground state.", "r²SCAN puts the magnetic metals Cr, Fe and Co too low in energy beside many of their compounds, so one that has been made can seem unstable, most of all where that element is among its competing phases.", "r²SCAN can give a metal moments that are too large, or that the real one lacks, and can choose the wrong order."], "caution": "Some of these results are doubtful; see the notes after them.", "structure": {"cell": {"a": 8.786, "b": 3.903, "c": 7.815, "beta": 116.56}, "sites": [["W", "2a", 0, 0, 0], ["Fe", "2c", 0, 0, 0.5], ["Pt", "4i", 0.2511, 0, 0.3762], ["Pt", "4i", 0.2487, 0, 0.8744], ["Pt", "4i", 0.4975, 0, 0.7543]], "relaxed_in": "r²SCAN", "starting_structure": "a calculated one from the Alexandria database"}, "values": {"sites": {"W": {"Vzz_1e21_V_per_m2": -1.17, "asymmetry": 0.47}, "Fe": {"Vzz_1e21_V_per_m2": -0.3, "asymmetry": 0.79}, "Pt1": {"Vzz_1e21_V_per_m2": 1.46, "asymmetry": 0.33, "Vzz_axis": "at 78° to its shortest bond (to Pt)"}, "Pt2": {"Vzz_1e21_V_per_m2": -1.23, "asymmetry": 0.89, "Vzz_axis": "along its bonds to Fe and Pt"}, "Pt3": {"Vzz_1e21_V_per_m2": -13.3, "asymmetry": 0.16, "Vzz_axis": "at 90° to its shortest bond (to W)"}}}, "ground_state": {"method": "r²SCAN", "program": "dft", "energy_above_hull_meV_per_atom": 24, "magnetic_order": "ferromagnetic"}, "notes_on_the_results": {"notes": ["By Löwdin's projections in the DFT code, Pt1's d orbitals hold 8.98 electrons, and dxy + dx²−y² − (dxz + dyz)/2 − dz² is +0.02, with z along the axis of Vzz; Pt2's d orbitals hold 8.91 electrons, and dxy + dx²−y² − (dxz + dyz)/2 − dz² is −0.07, with z along the axis of Vzz; Pt3's d orbitals hold 9.00 electrons, and dxy + dx²−y² − (dxz + dyz)/2 − dz² is −0.06, with z along the axis of Vzz. These counts move charge from anions to cations, so they compare only between sites with like neighbours, and to about 0.03 electron. A positive imbalance makes Vzz more positive, but uneven p orbitals, which aren't counted, often outweigh it.", "The gradient at Pt1, Pt2 and Pt3 is what is left of large parts that cancel.", "At W and Fe, a coarser mesh of k-points may change the gradient by up to a quarter, or by 0.04 × 10²¹ V/m² where it is small.", "We haven't compared a gradient at W, Pt1, Pt2 and Pt3 with measurement, so the known error doesn't cover it.", "Where the asymmetry is near 1, Vzz's sign and axis say little."]}, "run_times": {"this_property": ["r²SCAN single point with electric field gradients (8 atoms, 3,630 k-points, spin-polarised): 3.8 min on 16 vCPUs (Intel Xeon).", "r²SCAN single point with electric field gradients on a coarser k-mesh as a check (8 atoms, 1,728 k-points, spin-polarised): 56 s on 16 vCPUs (Intel Xeon).", "r²SCAN single point (8 atoms, 810 k-points, spin-polarised): 71 s on 16 vCPUs (AMD EPYC).", "Together these used 94 vCPU-minutes."]}}